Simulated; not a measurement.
{"formula": "Cu6InAl6", "space_group": "Immm", "property": "orbital make-up of the electronic states", "method": {"name": "r²SCAN, with Löwdin's projections of the states", "program": "our DFT code", "known_error": "In our tests on 61 crystals, our DFT code and VASP agreed within 0.05 eV on a centre and 1 point on a share nine times in ten, but another choice of orbitals often changes a share by 10 to 60% of itself, and typically moves a centre by 0.1 eV, or by 0.3 for an early metal's d and 0.7 for a metal's p."}, "notes": ["Our DFT code projects the states on free atoms' orbitals, made orthogonal by Löwdin's method, and our own script averages over energy, so counts and shares are approximate.", "A shell's centre is the mean energy of the middle 80% of its filled states, over all its element's atoms, and its marks are the means around their 10% and 90% points. Its count includes its share of the bonds, so a formally empty shell has one too.", "Energies are from the Fermi level, and states are counted down to −12 eV, or −17 for In 5s, In 5p and Al 3p. A shell may have gaps between its marks, so its centre is a mean and needn't be a level. Weight in a distant band can pull a mark far out, and the centre too.", "Densities of states are of both spins, and are converged to about 5%, except beside narrow peaks and in dips. Those at the Fermi level are averaged over about 0.1 eV, so beside a steep edge they take in its tail.", "The rest of the states lies in shells that aren't named, such as most elements' outer s, or in no orbital, as between the atoms. Most metals' empty p shells aren't projected on, so their neighbours' counts and shares take in part of that weight.", "These states are calculated without spin–orbit coupling, which would split In 5p."], "values": {"filled_shells": {"Cu 3d": {"electrons_per_atom": 9.7, "centre_eV": -3.93, "lower_mark_eV": -5.2, "upper_mark_eV": -2.8}, "In 5s": {"electrons_per_atom": 1.1, "centre_eV": -5.02, "lower_mark_eV": -9.5, "upper_mark_eV": -0.4}, "In 5p": {"electrons_per_atom": 2.0, "centre_eV": -4.64, "lower_mark_eV": -8.6, "upper_mark_eV": -1.4}, "Al 3p": {"electrons_per_atom": 2.4, "centre_eV": -4.24, "lower_mark_eV": -8.5, "upper_mark_eV": -0.7}}, "states_at_the_fermi_level_per_eV_per_atom": 0.35, "mean_states_per_eV_per_atom_in_ranges_from_the_fermi_level": {"−1.5 to 0 eV": 0.3, "−0.3 to 0 eV": 0.34, "0 to 0.3 eV": 0.34, "0 to 1.5 eV": 0.27}, "shares_at_the_fermi_level_percent": {"Al 3p": 45, "Cu 3d": 14, "In 5s": 7, "In 5p": 3, "the rest": 32}, "states_at_the_fermi_level_per_eV_per_atom_of_its_element": {"Cu 3d": 0.1, "In 5s": 0.33, "In 5p": 0.12, "Al 3p": 0.34}}, "structure": {"cell": {"a": 5.002, "b": 8.478, "c": 8.74}, "sites": [["Cu", "4g", 0, 0.24, 0], ["Cu", "8k", 0.25, 0.25, 0.25], ["In", "2b", 0, 0.5, 0.5], ["Al", "4h", 0, 0.1536, 0.5], ["Al", "4i", 0, 0, 0.1941], ["Al", "4j", 0.5, 0, 0.3477]], "relaxed_in": "r²SCAN", "starting_structure": "a calculated one from the Alexandria database"}, "ground_state": {"method": "r²SCAN", "program": "our DFT code", "energy_above_hull_meV_per_atom": 94, "magnetic_order": "none"}, "notes_on_the_results": {"notes": ["Within 1.5 eV of the Fermi level the density of states, per eV and atom and averaged over about 0.1 eV, is highest (0.39) at −0.45 eV. Within 1.5 eV of the Fermi level it is lowest (0.21) at +1.20 eV."]}, "run_times": {"this_property": ["Our DFT code, r²SCAN single point with density of states (13 atoms, 8×8×8 k-mesh, 15×15×15 k-mesh for the density of states): 33 s on 16 vCPUs (AMD EPYC)."]}}